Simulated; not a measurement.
{"title": "The residual resistivity of NiAl (CsCl type) with N between the sites, 6.1 for each 100 of all its sites", "composition, at.%": {"Ni": 47.1, "Al": 47.1, "N": 5.8}, "the perfect crystal": "NiAl (CsCl type), Pm-3m (221)", "series": ["The residual resistivity of NiAl (CsCl type) with N between the sites", "The residual resistivity of NiAl (CsCl type) with defects, about 6 for each 100 of all the crystal's sites", "The residual resistivity of conductors with N between the sites, about 6 for each 100 of all the crystal's sites"], "method": "The Kubo–Greenwood formula, summed by our own script on the levels and velocities of plane-wave PAW DFT in VASP 6.6.1, in r²SCAN, PBEsol and LDA, all on structures that PBEsol relaxed at 520 eV on 2×2×2 k-points. Each method has one self-consistent run on each cell, on 8 other inequivalent k-points, at 400 eV, with a Gaussian smearing of 0.1 eV and the PBE PAW datasets N, Al and Ni. These cells have no spin, since PBEsol, begun with parallel moments, had kept none over 0.15 μB by the end of its relaxation, though its iterations can lose weak ones. A periodic cell conducts perfectly by itself, so each one's conductivity, as a mean over directions, was summed with an added scattering rate η of 0.1 to 0.5 eV (a Lorentzian's half width), and fitted to 1/(ρ + aη) + cη. The result is the cells' mean ρ, and the extrapolation is our own. The atoms are at rest, so it leaves out phonons, as well as grain boundaries, surfaces, spin–orbit coupling and localisation beyond the cell.", "structures found by": "Three supercells of different shapes each had 106 Ni and 106 Al sites. In each, 13 N atoms were put at random, but at least 2.45 Å apart, on images of one place. That place is the lowest that the learned potential PET-MAD found for a lone one, by relaxing it from 4 holes and points between neighbours. Each cell was shaken and relaxed on PET-MAD, and PBEsol then relaxed its atoms and its cell. The disorder is frozen in, and wasn't annealed. We didn't calculate whether the crystal would hold so much, or would hold it in this form, so a real film may instead have other defects, clusters or a second phase.", "our tests": "We compared about 680 of our results with about 3 defects for each 100 sites, in PBEsol, with the dilute limit by another method and program, which they needn't match exactly. In hosts with ample carriers, about 530 defects with no spin gave a median of 0.99 times that limit, with four fifths between 0.78 and 1.22 times, and all between 0.3 and 2.5. Another 70 weak scatterers, whose limit is under 5 µΩ·cm, gave 0.8 to 2.3 times, and 34 that were run with spin 0.2 to 1.9. In semimetals and other hosts with few carriers, 46 gave 0.1 to 3.3 times. That leaves out the cases that we call unresolved and ten whose guests lay in another place, and no larger amount was compared. The functionals share these errors, so their spread is no bound on them.", "lab check": "This method narrowly passed its lab check on crystals. r²SCAN (or PBEsol, for three with moments) was off by a factor of 1.32 on average, where our limit for passing is 1.35, against the measured residual resistivities of 21 crystals with 2 to 26% of vacancies or solutes. It gave 0.6 to 1.3 times the measured value, but 3.5 times for one nitride whose perfect crystal is unstable. It put in the right order all ten pairs that differ only in amount, and whose measured values differ by over 20%. None had interstitials or exchanged atoms, and none was of NiAl, TiN, Ru, Mo, Rh or Ir.", "results": {"r²SCAN": {"the residual resistivity, in µΩ·cm": 86.9, "the same from each cell alone, µΩ·cm": [88.7, 73.6, 98.2], "the same from η of 0.2 to 0.6 eV, µΩ·cm": 88.9, "the same for the perfect crystal, which should give zero, µΩ·cm": 0.3, "states at the Fermi level, per eV and atom": 0.36, "the perfect crystal's states there": 0.38}, "PBEsol": {"the residual resistivity, in µΩ·cm": 84.2, "the same from each cell alone, µΩ·cm": [86.6, 71.8, 94.1], "the same from η of 0.2 to 0.6 eV, µΩ·cm": 86.2, "the same for the perfect crystal, which should give zero, µΩ·cm": 0.3, "states at the Fermi level, per eV and atom": 0.37, "the perfect crystal's states there": 0.39}, "LDA": {"the residual resistivity, in µΩ·cm": 83.4, "the same from each cell alone, µΩ·cm": [86.3, 71.1, 92.9], "the same from η of 0.2 to 0.6 eV, µΩ·cm": 85.3, "the same for the perfect crystal, which should give zero, µΩ·cm": 0.3, "states at the Fermi level, per eV and atom": 0.37, "the perfect crystal's states there": 0.39}}, "the methods' range, as % of their mean": 4, "the resistivity over the number of defects for each 100 of all the sites, µΩ·cm": {"r²SCAN": 14, "PBEsol": 14, "LDA": 14}, "each element's rough share of the states at the Fermi level within the atoms' spheres, in r²SCAN, %": {"Ni": 89, "Al": 8, "N": 3}, "the relaxed cells, in PBEsol": {"density, g/cm³": 5.93, "the perfect crystal's density, g/cm³": 6.09, "swelling over the perfect crystal with as many sites, % by volume (unsure by 0.5 points or more)": 4.7, "a guest's mean number of host atoms within 1.25 times its distance from the second nearest": {"Al": 3.8, "Ni": 2.0}, "the largest principal strain of any cell against the perfect crystal, at equal volumes, % (unsure by up to 2 points)": 1.9, "rms move of the atoms from their sites, Å": 0.19, "shortest and typical distance from an atom of the first element to the nearest of the second, Å": {"N–N": [2.68, 3.15], "N–Al": [1.87, 1.92], "N–Ni": [1.85, 1.88], "Al–Al": [2.7, 2.79], "Al–Ni": [2.26, 2.41], "Ni–Ni": [2.34, 2.74]}}, "the first cell": {"vectors, Å": [[0.001, -11.6, 5.943], [2.837, -5.756, -11.798], [14.296, 2.897, 2.968]], "atoms, Å": [["N", 5.7, -8.54, -7.36], ["N", 2.68, -8.73, 1.45], ["N", 2.75, -5.96, 1.49], ["N", 5.71, -5.73, -4.4], ["N", 8.44, -8.61, -7.37], ["N", 2.75, -11.46, -1.33], ["N", 11.48, -11.6, -4.39], ["N", 14.62, -7.2, 3.06], ["N", 8.51, -11.56, -1.4], ["N", 14.32, -11.62, 1.49], ["N", 12.82, -5.74, -5.83], ["N", 0.29, -7.33, 2.78], ["N", 3.26, -7.14, -8.73], ["Al", 4.3, -10.01, -7.24], ["Al", 4.29, -15.86, -4.43], ["Al", 4.28, -13.08, -4.5], ["Al", 4.2, -13.01, -1.45], ["Al", 4.2, -10.18, -4.34], ["Al", 4.24, -10.21, -1.48], ["Al", 4.23, -10.1, 1.56], ["Al", 4.36, -10.21, 4.56], ["Al", 4.36, -7.15, -7.22], ["Al", 4.32, -7.11, -4.32], ["Al", 4.42, -7.2, -1.55], ["Al", 4.2, -7.32, 1.51], ["Al", 4.37, -7.26, 4.54], ["Al", 4.25, -4.2, -7.43], ["Al", 4.34, -4.32, -4.37], ["Al", 4.33, -4.29, -1.42], ["Al", 4.22, -4.53, 1.34], ["Al", 7.11, -10.0, -7.24], ["Al", 4.41, -13.16, 1.71], ["Al", 4.32, -1.44, -1.39], ["Al", 4.28, -1.36, 1.42], ["Al", 7.16, -15.85, -4.43], ["Al", 7.1, -13.06, -4.49], ["Al", 7.12, -12.98, -1.42], ["Al", 7.11, -10.21, -4.33], ["Al", 7.12, -10.17, -1.4], ["Al", 7.09, -10.09, 1.59], ["Al", 7.17, -10.14, 4.46], ["Al", 7.11, -7.19, -7.49], ["Al", 7.11, -7.14, -4.29], ["Al", 7.22, -7.32, -1.37], ["Al", 7.14, -7.26, 1.53], ["Al", 7.14, -7.26, 4.4], ["Al", 10.1, -13.02, -4.48], ["Al", 7.21, -4.14, -7.48], ["Al", 7.14, -4.32, -4.37], ["Al", 7.26, -4.28, -1.29], ["Al", 7.22, -4.39, 1.47], ["Al", 7.06, -4.26, 4.36], ["Al", 7.11, -13.08, 1.64], ["Al", 7.17, -1.42, -1.42], ["Al", 7.17, -1.43, 1.47], ["Al", 9.87, -7.28, -7.46], ["Al", 7.19, -10.14, 7.41], ["Al", 9.91, -13.01, -1.33], ["Al", 10.09, -10.17, -4.37], ["Al", 9.94, -10.14, -1.38], ["Al", 10.04, -10.12, 1.58], ["Al", 9.99, -10.16, 4.45], ["Al", 9.94, -7.15, -4.32], ["Al", 10.01, -7.26, -1.41], ["Al", 10.03, -7.25, 1.55], ["Al", 10.04, -7.25, 4.4], ["Al", 12.83, -13.03, -4.38], ["Al", 9.92, -4.25, -7.39], ["Al", 9.94, -4.33, -4.37], ["Al", 10.02, -4.33, -1.41], ["Al", 10.01, -4.33, 1.52], ["Al", 10.08, -4.29, 4.42], ["Al", 10.01, -1.47, -4.34], ["Al", 9.98, -1.44, -1.49], ["Al", 9.99, -1.43, 1.52], ["Al", 12.86, -7.17, -7.29], ["Al", 9.97, 1.45, 1.48], ["Al", 12.83, -13.15, -1.38], ["Al", 12.83, -10.13, -4.44], ["Al", 12.8, -9.99, -1.49], ["Al", 12.9, -10.19, 1.49], ["Al", 12.72, -10.16, 4.6], ["Al", 12.82, -7.16, -4.45], ["Al", 12.81, -7.22, -1.46], ["Al", 12.91, -7.3, 1.54], ["Al", 12.95, -7.25, 4.38], ["Al", 12.73, -7.36, 7.51], ["Al", 12.8, -4.38, -7.28], ["Al", 12.86, -4.36, -4.42], ["Al", 12.82, -4.33, -1.47], ["Al", 12.72, -4.25, 1.35], ["Al", 12.95, -4.32, 4.54], ["Al", 15.71, -10.12, -4.41], ["Al", 12.89, -1.42, -4.39], ["Al", 12.78, -1.46, -1.46], ["Al", 12.79, -1.41, 1.45], ["Al", 12.88, -1.51, 4.34], ["Al", 12.78, 1.44, 1.5], ["Al", 15.78, -4.29, -7.36], ["Al", 15.65, -13.01, -1.53], ["Al", 15.66, -10.11, -1.59], ["Al", 15.72, -10.13, 1.54], ["Al", 1.45, -13.12, 1.71], ["Al", 15.74, -7.15, -4.24], ["Al", 15.71, -7.19, -1.45], ["Al", 1.4, -10.1, -1.52], ["Al", 1.47, -10.25, 1.62], ["Al", 1.46, -10.26, 4.53], ["Al", 15.89, -4.27, -4.43], ["Al", 15.67, -4.29, -1.44], ["Al", 1.34, -7.19, -1.65], ["Al", 1.4, -7.29, 1.27], ["Al", 4.21, -13.03, -7.36], ["Al", 15.71, -1.36, -4.32], ["Al", 1.41, -4.32, -4.37], ["Al", 1.34, -4.29, -1.54], ["Al", 1.42, -4.47, 1.34], ["Al", 1.42, -1.47, -1.46], ["Al", 4.26, -7.17, -10.37], ["Ni", 17.06, -8.38, -5.72], ["Ni", 14.26, 2.86, 2.94], ["Ni", 2.8, -14.5, -5.91], ["Ni", 2.81, -14.44, -3.01], ["Ni", 2.85, -11.58, -5.86], ["Ni", 2.8, -11.76, -3.23], ["Ni", 2.98, -11.88, 0.49], ["Ni", 2.93, -11.68, 3.03], ["Ni", 2.83, -8.95, -8.92], ["Ni", 2.89, -8.53, -5.69], ["Ni", 2.88, -8.56, -2.95], ["Ni", 2.96, -8.51, -0.42], ["Ni", 2.99, -8.77, 3.35], ["Ni", 2.7, -5.36, -8.92], ["Ni", 2.82, -5.72, -5.78], ["Ni", 2.81, -5.72, -2.94], ["Ni", 2.83, -5.77, -0.42], ["Ni", 2.99, -5.75, 3.34], ["Ni", 2.95, -2.92, -5.82], ["Ni", 2.93, -2.95, -2.83], ["Ni", 2.83, -2.89, 0.01], ["Ni", 2.85, 0.0, 0.03], ["Ni", 5.68, -14.47, -5.93], ["Ni", 5.74, -14.36, -2.97], ["Ni", 5.69, -11.57, -5.91], ["Ni", 5.66, -11.65, -2.95], ["Ni", 5.66, -11.59, 0.13], ["Ni", 5.73, -11.57, 3.06], ["Ni", 5.72, -8.76, -9.24], ["Ni", 5.67, -8.75, -5.45], ["Ni", 5.73, -8.81, -2.91], ["Ni", 5.69, -8.76, 0.03], ["Ni", 5.71, -8.68, 3.0], ["Ni", 5.83, -8.7, 5.94], ["Ni", 5.81, -5.57, -8.85], ["Ni", 5.83, -5.55, -6.28], ["Ni", 5.92, -5.68, -2.52], ["Ni", 5.79, -5.87, 0.02], ["Ni", 5.69, -5.82, 2.93], ["Ni", 5.72, -2.77, -5.92], ["Ni", 5.79, -2.91, -2.77], ["Ni", 5.74, -2.88, 0.05], ["Ni", 5.65, -3.02, 2.53], ["Ni", 5.78, 0.04, 0.03], ["Ni", 8.63, -14.4, -2.99], ["Ni", 8.57, -11.55, -5.85], ["Ni", 8.55, -11.68, -3.26], ["Ni", 8.52, -11.59, 0.46], ["Ni", 8.56, -11.59, 3.0], ["Ni", 8.57, -8.7, -5.47], ["Ni", 8.59, -8.67, -2.91], ["Ni", 8.6, -8.68, 0.09], ["Ni", 8.58, -8.68, 2.99], ["Ni", 8.61, -8.75, 5.9], ["Ni", 8.58, -5.68, -8.9], ["Ni", 8.5, -5.72, -5.96], ["Ni", 8.6, -5.75, -2.81], ["Ni", 8.63, -5.84, 0.1], ["Ni", 8.59, -5.77, 2.99], ["Ni", 8.51, -2.88, -5.83], ["Ni", 8.54, -2.94, -2.89], ["Ni", 8.64, -2.85, 0.06], ["Ni", 8.63, -2.84, 3.0], ["Ni", 8.59, 0.01, 0.0], ["Ni", 11.4, -14.5, -2.87], ["Ni", 8.54, -5.7, 5.53], ["Ni", 11.46, -11.62, -2.52], ["Ni", 11.44, -11.57, 0.04], ["Ni", 11.4, -11.6, 2.98], ["Ni", 11.4, -8.66, -5.9], ["Ni", 11.4, -8.59, -3.0], ["Ni", 11.43, -8.71, 0.1], ["Ni", 11.44, -8.7, 3.0], ["Ni", 11.35, -8.64, 5.9], ["Ni", 11.38, -5.76, -8.82], ["Ni", 10.97, -5.85, -5.98], ["Ni", 11.4, -5.77, -2.86], ["Ni", 11.41, -5.83, 0.04], ["Ni", 11.47, -5.79, 2.97], ["Ni", 11.49, -5.83, 5.92], ["Ni", 11.39, -2.83, -5.82], ["Ni", 11.44, -2.92, -2.97], ["Ni", 11.38, -2.84, -0.02], ["Ni", 11.42, -2.86, 2.99], ["Ni", 11.34, -0.01, 0.05], ["Ni", 11.39, 0.02, 2.96], ["Ni", 14.19, -14.57, -2.82], ["Ni", 14.25, -11.57, -2.91], ["Ni", 14.21, -11.51, -0.37], ["Ni", 14.23, 0.07, -2.55], ["Ni", 14.26, -8.71, -5.84], ["Ni", 14.21, -8.6, -2.99], ["Ni", 14.26, -8.64, -0.06], ["Ni", 14.19, -9.04, 3.14], ["Ni", 14.23, -8.71, 6.06], ["Ni", 14.68, -5.77, -5.88], ["Ni", 14.26, -5.76, -2.87], ["Ni", 14.21, -5.82, -0.02], ["Ni", 14.1, -5.42, 2.73], ["Ni", 14.19, -6.22, 6.17], ["Ni", 14.29, -2.91, -5.85], ["Ni", 14.29, -2.94, -2.96], ["Ni", 14.2, -2.86, -0.05], ["Ni", 14.19, -2.91, 2.79], ["Ni", 14.2, 0.04, 0.03], ["Ni", 14.25, 0.0, 2.88]]}, "run_times": ["relaxations with the learned potential PET-MAD, and not DFT, 5 runs (55 to 225 atoms): 29 to 75 s each on 4 vCPUs (AMD EPYC).", "PBEsol test for moments, in VASP, 4 runs (212 to 225 atoms): 1,815 to 2,433 s each on 32 vCPUs (AMD EPYC).", "PBEsol relaxation, in VASP, 4 runs (212 to 225 atoms): 910 to 7,332 s each on 32 vCPUs (AMD EPYC, Intel Xeon).", "r²SCAN single point with optical matrix elements, in VASP, 6 runs (212 to 225 atoms): 2,839 to 5,573 s each on 32 vCPUs (AMD EPYC).", "PBEsol single point with optical matrix elements, in VASP, 6 runs (212 to 225 atoms): 1,290 to 3,330 s each on 32 vCPUs (AMD EPYC).", "LDA single point with optical matrix elements, in VASP, 6 runs (212 to 225 atoms): 933 to 2,452 s each on 32 vCPUs (AMD EPYC, Intel Xeon)."]}